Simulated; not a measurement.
{"formula": "La2Cu3ZnGe4", "space_group": "P-4m2", "property": "electric field gradients and quadrupole couplings", "method": {"name": "r²SCAN", "program": "dft", "known_error": "In our tests on 74 crystals, 83 quadrupole couplings of various elements lay typically 10% from the measured ones, and within 25% four times in five, though small ones can be far off."}, "notes": ["The gradients are for atoms at rest. Vzz is the tensor's principal value of largest size. A coupling is the size of eQVzz/h, for the isotope's tabulated quadrupole moment Q (Stone, IAEA, INDC(NDS)-0833, 2021). A site's number counts its element's sites in the structure's order."], "caution": "Some of these results are doubtful; see the notes after them.", "values": {"sites": {"La": {"Vzz_1e21_V_per_m2": 5.25, "asymmetry": 0.35, "isotope": "139La", "quadrupole_coupling_size_MHz": 26.1, "highest_NQR_line_MHz": 5.53}, "Cu1": {"Vzz_1e21_V_per_m2": -1.49, "asymmetry": 0.0, "Vzz_axis": "along c", "isotope": "63Cu", "quadrupole_coupling_size_MHz": 7.92, "highest_NQR_line_MHz": 3.96}, "Cu2": {"Vzz_1e21_V_per_m2": -0.4, "asymmetry": 0.39, "Vzz_axis": "along c (towards a neighbouring Ge)", "isotope": "63Cu", "quadrupole_coupling_size_MHz": 2.14, "highest_NQR_line_MHz": 1.1}, "Zn": {"Vzz_1e21_V_per_m2": -2.08, "asymmetry": 0.0, "isotope": "67Zn", "quadrupole_coupling_size_MHz": 6.14, "highest_NQR_line_MHz": 1.84}, "Ge1": {"Vzz_1e21_V_per_m2": -12.9, "asymmetry": 0.0, "isotope": "73Ge", "quadrupole_coupling_size_MHz": 61.3, "highest_NQR_line_MHz": 10.2}, "Ge2": {"Vzz_1e21_V_per_m2": -13.3, "asymmetry": 0.0, "isotope": "73Ge", "quadrupole_coupling_size_MHz": 62.9, "highest_NQR_line_MHz": 10.5}, "Ge3": {"Vzz_1e21_V_per_m2": -2.05, "asymmetry": 0.16, "isotope": "73Ge", "quadrupole_coupling_size_MHz": 9.69, "highest_NQR_line_MHz": 1.61}}}, "structure": {"cell": {"a": 4.263, "c": 10.129}, "sites": [["La", "2g", 0, 0.5, 0.2514], ["Cu", "1a", 0, 0, 0], ["Cu", "2g", 0, 0.5, 0.6245], ["Zn", "1b", 0.5, 0.5, 0], ["Ge", "1c", 0.5, 0.5, 0.5], ["Ge", "1d", 0, 0, 0.5], ["Ge", "2g", 0, 0.5, 0.8639]], "relaxed_in": "r²SCAN", "starting_structure": "a calculated one from the Alexandria database"}, "ground_state": {"method": "r²SCAN", "program": "dft", "energy_above_hull_meV_per_atom": 5, "magnetic_order": "none"}, "notes_on_the_results": {"notes": ["At Cu2, a coarser mesh of k-points changes the gradient by 14%.", "By Löwdin's projections, Cu1's d orbitals hold 9.72 electrons, and dxy + dx²−y² − (dxz + dyz)/2 − dz² is +0.02, with z along the axis of Vzz; Cu2's d orbitals hold 9.67 electrons, and dxy + dx²−y² − (dxz + dyz)/2 − dz² is 0.00, with z along the axis of Vzz. These counts move charge from anions to cations, so they compare only between sites with like neighbours, and to about 0.03 electron. A positive imbalance makes Vzz more positive, but uneven p orbitals, which aren't counted, often outweigh it.", "At La, Zn, Ge1, Ge2 and Ge3, a coarser mesh of k-points may change the gradient by up to a quarter, or by 0.04 × 10²¹ V/m² where it is small."]}, "run_times": {"this_property": ["r²SCAN single point with electric field gradients (10 atoms, 2,250 k-points): 39 s on 16 vCPUs (AMD EPYC).", "r²SCAN single point with electric field gradients (10 atoms, 1,024 k-points): 68 s on 4 vCPUs (AMD EPYC).", "r²SCAN single point (10 atoms, 486 k-points): 62 s on 4 vCPUs (AMD EPYC).", "Together these used 19 vCPU-minutes."]}}